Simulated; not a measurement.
{"step": "Zn(C2H5)2Br* → Zn(C2H5)Br* + C2H5*", "face": "W(110)", "about": "Part of a network of reactions for the thermal atomic layer deposition of W on itself. The slab was cut from the crystal at rev-vdW-DF2's lattice (a = 3.172 Å), and is 6.7 Å thick, with its lowest 50% of atoms held. In rev-vdW-DF2's tests of this slab with Cl, CO and an adatom, a finer k-mesh than the energies' moved an energy of adsorption by up to 0.04 eV (2.1%), a wider cell (where the site was the same) by 0.010 eV (0.5%), and more held layers by 0.02 eV (0.8%), where the percentages are of those energies' mean size.", "method": "Plane-wave PAW DFT in our DFT code. rev-vdW-DF2 made the structures and vibrations, from starts that learned potentials proposed, and r²SCAN+rVV10, optB88-vdW and RPBE are single points on those structures. optB88-vdW is close kin to rev-vdW-DF2, so their agreement shows little, and RPBE has no dispersion, so it binds large fragments too weakly. A star marks what is adsorbed. Each fragment is alone in its cell on a clean face, where a film that grows is crowded and rough. Energies are electronic, with no zero-point energy unless they say so. The slab is W64, with its lowest 32 atoms held, in a cell of 1.14 nm² by 25 Å, with a dipole correction. Its k-mesh is 3×3 for structures and 3×3 for energies, which are extrapolated from a Gaussian smearing of 0.2 eV. Each energy had a search for lower electronic states. rev-vdW-DF2's also tested for a magnet, and the other methods have spin only where it found one. Wavenumbers are with the slab held still, so by the reduced mass the stretch of a bond to one of its atoms is too low, by up to about half where that atom is much the lighter. Reactants and products are each at their lowest found, and apart, from runs that aren't among those timed here. Atoms count as bonded within 1.22 times the sum of their covalent radii plus 0.1 Å, and hollows of different stacking aren't told apart.", "search": "The learned potential PET-MAD began 18 scans and 40 guesses with the bonds half made, and refined the lowest, which it also tried at 24 other places. Another learned potential climbed from 32 copies of the lowest tops. DFT tried 2 of the lowest paths, and a lower one may exist. Moves between sites and conformers are taken to be faster than the step. One calculator jumped between all these structures, which is the likely cause of any warning on its trajectory's energy.", "known_errors": ["Against 15 barriers of small molecules on Ru, Rh, Ir and NiAl, derived from measurements (three are those of functionals that match molecular beams, one of them RPBE), the mean absolute error was 0.41 eV (46% of the mean size) in rev-vdW-DF2, 0.50 (55%) in r²SCAN+rVV10, 0.35 (39%) in optB88-vdW and 0.16 (18%) in RPBE. On average rev-vdW-DF2 put the 7 from the gas 0.56 eV (77%) too low, the 5 splittings on the surface 0.29 eV (31%) too low and the 3 recombinations 0.28 eV (22%) too high. In rev-vdW-DF2, 29 differences between them of over 0.2 eV (0.87 on average) were 58% off, and 86% had the right sign. So rev-vdW-DF2 missed our pass mark (0.2 eV and 25%, with differences under 50% off and 85% right in sign). RPBE met it. Trends between faces are barely tested. No measured case had a halogen, a precursor or a large ligand, or was on Mo or a silicide.", "In all 26 whole reactions that were checked against tabulated enthalpies (of metal halides, carbonyls and RuO₄), all four methods put the way from the gaseous precursor to the film too far uphill, by a mean 1.6 to 1.9 eV a molecule (47% to 57% of the mean size). Their spread doesn't show this error, and how it's shared among the steps is unknown.", "A random 162 steps were searched again on PET-MAD alone, about three times as hard and from another seed. In rev-vdW-DF2 its top was over 0.1 eV lower (about 14% of a typical barrier) in 24, and that much higher in 11. Only 10 of the lower ones were converged saddles that lead to the products, and those were at most 0.5 eV lower.", "As a test of the program alone, VASP made r²SCAN+rVV10 single points on the same structures for 1099 steps of smaller fragments without spin. Its barriers differed from our DFT code's by a mean 0.004 eV (0.6% of their mean size), and by at most 0.03."], "outcome": "On the lowest proposed path DFT found no saddle, and its start relaxed straight to the products. The top is no stationary point: DFT relaxed it with its reacting coordinates held where PET-MAD's path was highest, and with springs on any other bond within the adsorbate that was about to part.", "in_rev-vdW-DF2": {"apart": {"C2H5*": "C to 3 W; H to 1 W (×3); C to 1 W"}, "along_the_path": {"top": {"eV_against_the_top_on_the_structures_mesh": 0.0, "parting_Zn1–C10_Å": 2.12, "bonded": "H to 1 W; C to 1 W"}, "after": {"eV_against_the_top_on_the_structures_mesh": -1.07, "parting_Zn1–C10_Å": 3.93, "bonded": "C to 3 W; H to 1 W (×3); C to 1 W"}}, "at_the_top": {"bonds_to_the_slab_Å": {"H4–W(s)": [2.15], "C10–W(s)": [2.29]}, "own_bonds_Å": {"Zn1–Br2": 2.28, "Zn1–C3": 2.02, "C3–C6": 1.52, "Zn1–C10": 2.12, "C10–C13": 1.51}, "bader_charge_e": -0.48, "bader_charges_e": {"Zn1": 0.84, "Br2": -0.52, "C3": -0.36, "C6": 0.04, "C10": -0.44, "C13": 0.02}, "work_function_eV": {"clean": 5.02, "with_it": 5.42}, "d_band_centre_of_the_bonded_atoms_when_clean_eV": 0.0, "largest_move_of_a_slab_atom_Å": 0.1, "wavenumbers_cm-1": "17i 22 42 60 72 75 90 120 132 158 190 206 215 234 257 283 354 477 615 700 797 818 856 883 998 1000 1023 1026 1109 1164 1294 1330 1351 1369 1374 1404 1421 1452 2541 2549 2739 2770 2808 2934 2943 2960 3007 3008", "structure_Å": "Zn1 0.00 0.00 3.87; Br2 0.88 -0.07 5.97; C3 -1.69 0.08 2.78; H4 -1.40 -0.74 2.05; H5 -1.59 1.09 2.32; C6 -3.06 -0.16 3.38; H7 -3.23 0.49 4.25; H8 -3.19 -1.20 3.70; H9 -3.89 0.06 2.67; C10 1.47 -0.07 2.35; H11 1.05 -1.08 2.50; H12 0.80 0.81 2.22; C13 2.85 0.21 2.90; H14 3.68 -0.23 2.26; H15 3.03 -0.25 3.89; H16 3.04 1.29 2.98; W(s) -1.64 0.06 0.07; W(s) 1.13 0.08 0.09"}}, "notes": ["Zn(C2H5)2Br* has no energy, as it relaxed to Zn(C2H5)* + C2H5* + Br*.", "Zn(C2H5)Br* has no energy, as it relaxed to Zn(C2H5)* + Br*."], "run_times": ["a search for a fragment's poses with the learned potential PET-MAD (80 atoms): 1,166 s on 16 vCPUs (Intel Xeon).", "a search for a step's saddles with the learned potential PET-MAD (80 atoms): 2,043 s on 16 vCPUs (Intel Xeon).", "rev-vdW-DF2 search for a saddle and its ends in our DFT code, with the learned potential PET-MAD choosing the steps (80 atoms): 3,636 s on 16 vCPUs (Intel Xeon).", "rev-vdW-DF2 relaxation of a slab in our DFT code (64 atoms): 78 s on 16 vCPUs (Intel Xeon).", "rev-vdW-DF2 single point on a slab in our DFT code, with a search for lower electronic states, 3 runs (64 to 80 atoms): 122 to 426 s each on 16 vCPUs (AMD EPYC, Intel Xeon).", "r²SCAN+rVV10 single point on a slab in our DFT code, with a search for lower electronic states, 2 runs (64 to 80 atoms): 151 to 381 s each on 16 vCPUs (AMD EPYC, Intel Xeon).", "optB88-vdW single point on a slab in our DFT code, with a search for lower electronic states, 2 runs (64 to 80 atoms): 45 to 109 s each on 16 vCPUs (AMD EPYC).", "RPBE single point on a slab in our DFT code, with a search for lower electronic states, 2 runs (64 to 80 atoms): 29 to 44 s each on 16 vCPUs (AMD EPYC).", "searches for saddles and their ends with a learned potential, and not DFT (80 atoms): 44 s on one shared H100.", "rev-vdW-DF2 force constants of an adsorbate by finite differences in our DFT code, 3 runs (80 atoms): 1,192 to 2,329 s each on 16 vCPUs (Intel Xeon)."]}